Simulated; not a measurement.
{"formula": "CaO", "space_group": "Fm-3m", "property": "the elastic constants, and the bulk, shear and Young's moduli", "method": {"name": "small strains, starting from the crystal as relaxed in PBE", "program": "our DFT code", "run_in": "PBE", "as_run": ["Our DFT code strained the relaxed crystal, in PBE."], "in_general": "The cell is strained slightly along each independent direction, its atoms are relaxed, and the elastic constants are read from the stresses, in the ground state's own method and magnetic order. The moduli are Hill's means for a dense polycrystal at 0 K. They say how a perfect crystal gives at first, and nothing of when it yields or breaks. Our DFT code, VASP or ABINIT gives the forces and stresses, and our own scripts fit the constants to them. Outside our DFT code they also relax the atoms, and they correct VASP's stress for its cutoff."}, "notes": ["Our DFT code strained the relaxed crystal, in PBE."], "structure": {"cell": {"a": 4.831}, "sites": [["Ca", "4a", 0, 0, 0], ["O", "4b", 0.5, 0.5, 0.5]], "relaxed_in": "PBE", "starting_structure": "a measured one from the Crystallography Open Database"}, "values": {"bulk_modulus_in_GPa": 105, "shear_modulus_in_GPa": 74, "Young's_modulus_in_GPa": 180}, "notes_on_the_results": {"notes": ["Elastic constants in GPa (atoms relaxed under strains of about 1%): C₁₁ = 201, C₁₂ = 57.5, C₄₄ = 75.7.", "A polycrystal, by Hill's mean: bulk modulus 105 GPa, shear modulus 74.2 GPa, Young's modulus 180 GPa, Poisson's ratio 0.22."]}, "run_times": {"this_calculation": ["Our DFT code, PBE relaxation in a fixed cell for the elastic constants, 2 runs (2 atoms, 9×9×9 k-mesh, 1 step): 1 s each on 4 vCPUs (Intel Xeon)."]}}